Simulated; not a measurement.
{"formula": "V3O2Te4", "space_group": "C2/m", "property": "orbital make-up of the electronic states", "method": {"name": "r²SCAN+rVV10, with Löwdin's projections of the states", "program": "our DFT code", "known_error": "In our tests on 61 crystals, our DFT code and VASP agreed within 0.05 eV on a centre and 1 point on a share nine times in ten, but another choice of orbitals often changes a share by 10 to 60% of itself, and typically moves a centre by 0.1 eV, or by 0.3 for an early metal's d and 0.7 for a metal's p."}, "notes": ["Our DFT code projects the states on free atoms' orbitals, made orthogonal by Löwdin's method, and our own script averages over energy, so counts and shares are approximate.", "A shell's centre is the mean energy of the middle 80% of its filled states, over all its element's atoms, and its marks are the means around their 10% and 90% points. Its count includes its share of the bonds, so a formally empty shell has one too.", "What a shell has below the lowest energy that is counted, as in the 2s bands of N, O and F, is left out, so its count can be short.", "Energies are from the Fermi level, and states are counted down to −12 eV, or −17 for Te 5s. A shell may have gaps between its marks, so its centre is a mean and needn't be a level. Weight in a distant band can pull a mark far out, and the centre too.", "Densities of states are of both spins, and are converged to about 5%, except beside narrow peaks and in dips. Those at the Fermi level are averaged over about 0.1 eV, so beside a steep edge they take in its tail.", "The rest of the states lies in shells that aren't named, such as most elements' outer s, or in no orbital, as between the atoms. Most metals' empty p shells aren't projected on, so their neighbours' counts and shares take in part of that weight.", "These states are calculated without spin–orbit coupling, which would split Te 5p.", "The remaining notes are on the crystal's structure and ground state.", "r²SCAN+rVV10 can give a metal moments that are too large, or that the real one lacks, and can choose the wrong order.", "r²SCAN's large moments on V made several metals' volumes over 5% too large in our tests."], "caution": "The crystal's structure or ground state is in some doubt; see the notes after the results.", "structure": {"cell": {"a": 14.081, "b": 3.189, "c": 10.703, "beta": 117.67}, "sites": [["V", "2a", 0, 0, 0], ["V", "4i", 0.3022, 0, 0.6319], ["O", "4i", 0.2731, 0, 0.4232], ["Te", "4i", 0.0087, 0, 0.2711], ["Te", "4i", 0.3206, 0, 0.8987]], "relaxed_in": "r²SCAN+rVV10", "starting_structure": "a calculated one, made by putting other elements into a structure from the Materials Project or the Crystallography Open Database and relaxing it with the learned potential PET-OMat"}, "values": {"filled_shells": {"V 3d": {"electrons_per_atom": 3.5, "centre_eV": -2.16, "lower_mark_eV": -6.1, "upper_mark_eV": -0.3}, "O 2p": {"electrons_per_atom": 4.8, "centre_eV": -5.5, "lower_mark_eV": -6.5, "upper_mark_eV": -3.4}, "Te 5s": {"electrons_per_atom": 1.9, "centre_eV": -11.09, "lower_mark_eV": -12.2, "upper_mark_eV": -7.6}, "Te 5p": {"electrons_per_atom": 4.3, "centre_eV": -2.62, "lower_mark_eV": -4.8, "upper_mark_eV": -0.9}}, "states_at_the_fermi_level_per_eV_per_atom": 0.48, "mean_states_per_eV_per_atom_in_ranges_from_the_fermi_level": {"−1.5 to 0 eV": 0.73, "−0.3 to 0 eV": 0.44, "0 to 0.3 eV": 0.48, "0 to 1.5 eV": 0.41}, "shares_at_the_fermi_level_percent": {"V 3d": 69, "Te 5p": 22, "O 2p": 6, "Te 5s": 1, "the rest": 2}, "states_at_the_fermi_level_per_eV_per_atom_of_its_element": {"V 3d": 1.0, "O 2p": 0.14, "Te 5s": 0.009, "Te 5p": 0.23}}, "ground_state": {"method": "r²SCAN+rVV10", "program": "our DFT code", "energy_above_hull_meV_per_atom": 201, "magnetic_order": "ferromagnetic", "kind_of_order_is_decided_in_this_method": false}, "notes_on_the_results": {"notes": ["Within 1.5 eV of the Fermi level the density of states, per eV and atom and averaged over about 0.1 eV, is highest (0.95) at −0.45 eV. It stays above half of that from −2.93 to −0.23 eV, which reaches beyond those 1.5 eV. Within 1.5 eV of the Fermi level it is lowest (0.21) at +1.15 eV.", "The remaining notes are on the crystal's structure and ground state.", "The crystal's relaxation moved far from the starting structure.", "The magnetic order is undecided, since the lowest states are too close to rank with confidence."]}, "run_times": {"this_property": ["Our DFT code, r²SCAN+rVV10 single point with density of states (9 atoms, 12×12×12 k-mesh, 21×21×21 k-mesh for the density of states, spin-polarised): 8.6 min on 16 vCPUs (AMD EPYC)."]}}